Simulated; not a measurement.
{"formula": "InSbSe4", "space_group": "P2/m", "property": "Seebeck coefficient against doping and temperature", "of": {"carriers": "holes"}, "method": {"name": "Boltzmann equation at a constant relaxation time, on r²SCAN's bands with spin–orbit coupling and without rVV10", "program": "The DFT code and BoltzTraP2 26.3.1", "known_error": "In our tests on six undoped semimetals at 300 K, it had the wrong sign in four, and missed the measured coefficients by 9 to 177 μV/K. In later tests with the DFT code on ScAs and WSi₂, whose bands overlap by over 1 eV, it had the right signs, and missed their small coefficients by up to 7 μV/K. Our only test on a doped crystal whose bands overlap by over 0.1 eV in r²SCAN was Cu₃SbSe₄, which is really a semiconductor, and there it missed measured coefficients by up to 340 μV/K."}, "notes": ["BoltzTraP2 interpolated the bands from 625 k-points that symmetry leaves distinct, and misses further points near the edges by about 2 meV.", "Each mass is that of one parabolic band with as many holes and the same conductivity or Seebeck coefficient. Those are of the holes alone, and count the undoped crystal's own among them.", "The values without an axis are for grains of all orientations side by side. In so low a symmetry the axes are the conductivity's principal ones, which are found anew at each doping and temperature.", "While one sign of carrier conducts, the coefficient depends on how the relaxation time changes with energy, and not on its length. The second set of values has scattering in proportion to the density of states, which in doped crystals missed measurements by more, nearly always falling short, and sometimes had the wrong sign. Among undoped semimetals it had the measured sign in CoSi, NbP, NbAs, TaAs and ScAs, but on r²SCAN's bands not in Fe₂VAl.", "Doping only moves the Fermi level in the static crystal's bands, which is crude at 10²¹ per cm³. Phonon drag and polarons are left out, and whether the crystal can be so doped or so heated isn't calculated."], "caution": "Some of these results are doubtful; see the notes after them.", "values": {"net_doping_per_cm3": [1e+18, 1e+19, 1e+20, 1e+21], "seebeck_coefficient_microvolt_per_K": {"300 K": [8, 9, 17, 49], "600 K": [6, 7, 21, 73], "900 K": [-6, -5, 7, 78]}, "seebeck_coefficient_with_scattering_by_density_of_states_microvolt_per_K": {"300 K": [-39, -38, -28, -30], "600 K": [-77, -77, -77, -60], "900 K": [-76, -76, -81, -87]}, "seebeck_coefficient_by_axis_microvolt_per_K": {"best conducting": {"300 K": [52, 52, 52, 34], "600 K": [62, 63, 70, 63], "900 K": [42, 43, 55, 81]}, "second": {"300 K": [-41, -39, -14, 68], "600 K": [-59, -58, -40, 91], "900 K": [-67, -67, -58, 94]}, "third": {"300 K": [-14, -14, -29, 72], "600 K": [1, 2, 6, 73], "900 K": [10, 11, 23, 51]}}, "conductivity_over_relaxation_time_1e18_per_ohm_m_s": {"300 K": [14, 14, 15, 27], "600 K": [17, 17, 17, 26], "900 K": [21, 21, 21, 26]}, "conductivity_over_relaxation_time_by_axis_1e18_per_ohm_m_s": {"best conducting": {"300 K": [20, 20, 23, 48], "600 K": [21, 21, 23, 42], "900 K": [24, 24, 25, 38]}, "second": {"300 K": [13, 13, 12, 24], "600 K": [17, 17, 16, 23], "900 K": [23, 23, 22, 23]}, "third": {"300 K": [10, 10, 9.5, 9.5], "600 K": [13, 13, 13, 13], "900 K": [16, 16, 16, 18]}}, "undoped_seebeck_coefficient_microvolt_per_K": {"300 K": 8, "600 K": 6, "900 K": -7}, "undoped_seebeck_coefficient_with_scattering_by_density_of_states_microvolt_per_K": {"300 K": -39, "600 K": -77, "900 K": -76}, "undoped_seebeck_coefficient_by_axis_microvolt_per_K": {"best conducting": {"300 K": 52, "600 K": 62, "900 K": 42}, "second": {"300 K": -41, "600 K": -59, "900 K": -67}, "third": {"300 K": -14, "600 K": 1, "900 K": 10}}, "undoped_conductivity_over_relaxation_time_1e18_per_ohm_m_s": {"300 K": 14, "600 K": 17, "900 K": 21}, "undoped_conductivity_over_relaxation_time_by_axis_1e18_per_ohm_m_s": {"best conducting": {"300 K": 19, "600 K": 21, "900 K": 24}, "second": {"300 K": 13, "600 K": 17, "900 K": 23}, "third": {"300 K": 10, "600 K": 13, "900 K": 16}}, "undoped_carriers_of_each_sign_per_cm3": {"300 K": 1.4e+20, "600 K": 1.9e+20, "900 K": 2.8e+20}, "fermi_level_below_the_valence_band_top_eV": {"300 K": [0.07, 0.08, 0.1, 0.21], "600 K": [0.05, 0.05, 0.07, 0.19], "900 K": [0.01, 0.02, 0.03, 0.15]}, "conductivity_mass_in_electron_masses": {"300 K": [0.68, 0.69, 0.71, 1.1], "600 K": [0.89, 0.89, 0.92, 1.3], "900 K": [1.2, 1.2, 1.2, 1.5]}, "seebeck_mass_in_electron_masses": {"300 K": [1.1, 1.1, 1.2, 1.9], "600 K": [1.4, 1.5, 1.5, 2.0], "900 K": [1.8, 1.8, 1.9, 2.2]}, "highest_power_factor_over_relaxation_time_1e10_W_per_m_K2_s": {"300 K": 6.4, "600 K": 14, "900 K": 16}, "doping_at_that_power_factor_per_cm3": {"300 K": 1e+21, "600 K": 1e+21, "900 K": 1e+21}, "seebeck_coefficient_at_that_power_factor_microvolt_per_K": {"300 K": 49, "600 K": 73, "900 K": 78}, "overlap_of_these_bands_eV": 0.22}, "structure": {"cell": {"a": 6.118, "b": 3.83, "c": 6.658, "beta": 90.67}, "sites": [["In", "1a", 0, 0, 0], ["Sb", "1f", 0, 0.5, 0.5], ["Se", "2m", 0.2609, 0, 0.6635], ["Se", "2n", 0.2572, 0.5, 0.1775]], "relaxed_in": "r²SCAN+rVV10", "starting_structure": "a calculated one from the Alexandria database"}, "ground_state": {"method": "r²SCAN+rVV10", "program": "dft", "energy_above_hull_meV_per_atom": 67, "magnetic_order": "none"}, "notes_on_the_results": {"notes": ["The undoped crystal's own electrons and holes change the coefficient by 10 μV/K or more up to 10²⁰ per cm³ at 300 K, up to 10²¹ at 600 K and up to 10²¹ at 900 K, and the second set's often at heavier doping and lower temperature too. Those values, of which some even have their sign reversed, hang on the overlap, and on giving electrons and holes the same relaxation time. r²SCAN can close a real gap. HSE06 gives these bands a gap of 0.11 eV.", "The bands have an overlap of 0.22 eV, against an overlap of 0.23 eV without spin–orbit coupling. A narrow gap or an overlap can change much with the method, and these results with it.", "Within 0.3 eV of their top, the valence bands have maxima at the zone-boundary point k = (0, 0, 0.5) (one valley), at a point near k = (0.07, 0.17, −0.15) (2 valleys, 0.17 eV lower), at the zone-boundary point k = (0.5, 0, 0) (one valley, 0.18 eV lower) and at a point near k = (0.03, 0, 0.23) (2 valleys, 0.29 eV lower). Here k is in the reciprocal axes of the conventional cell. Valleys with a barrier of under 15 meV between them count as one.", "If the real crystal has a gap, even HSE06 may leave it too narrow or closed, since the structure was relaxed without one, which can move the bonds that set it.", "The undoped values hang on the overlap, and the coefficient above all on the assumption that electrons and holes have the same relaxation time. At 300 and 600 K the two sets disagree even in its sign, so the bands alone don't settle it.", "The highest power factor is sought among the dopings of 10¹⁷ to 10²¹ per cm³ that give the coefficient the carriers' own sign, and leave the Fermi level within 0.5 eV of the overlap. At 300, 600 and 900 K it is still rising at one of those limits. At 300, 600 and 900 K its coefficient is under 100 μV/K in size, so the carriers' own conduction of heat would leave a poor thermoelectric."]}, "run_times": {"this_property": ["r²SCAN single point, 2 runs (6 atoms): 4 s (60 k-points) and 27 s (560 k-points) on 4 vCPUs.", "r²SCAN single point with band energies, 2 runs (6 atoms, 294 k-points): 8 s (bands at 384 k-points) and 17 s (bands at 1,289 k-points) on 16 vCPUs (AMD EPYC).", "r²SCAN single point with band energies (6 atoms, 294 k-points, bands at 25 k-points): 28 s on 4 vCPUs (Intel Xeon).", "r²SCAN+SOC single point with band energies, 4 runs (6 atoms, 320 k-points): from 11 s (bands at 72 k-points) to 40 s (bands at 273 k-points) on 16 vCPUs (AMD EPYC), summing to 1.7 min.", "BoltzTraP2, band interpolation and Boltzmann transport (6 atoms, 7 bands, 625 irreducible k-points): 27 s on 4 vCPUs (Intel Xeon).", "BoltzTraP2, band interpolation and search for valleys (6 atoms, 7 bands, 625 irreducible k-points): 23 s on 4 vCPUs (Intel Xeon).", "Together these used 41 vCPU-minutes."]}}